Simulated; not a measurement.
{"formula": "RbMnPaSe4", "space_group": "P2_1/m", "property": "electric field gradients and quadrupole couplings", "method": {"name": "r²SCAN+rVV10", "program": "dft", "known_error": "In our tests on 74 crystals, none a known magnet or with a U, 83 quadrupole couplings lay typically 10% from the measured ones, but small ones can be far off, and in four salts with nearly degenerate d orbitals Fe's Mössbauer splittings were mostly 1.6 to 3 times too large."}, "notes": ["The gradients are for atoms at rest. Vzz is the tensor's principal value of largest size. A coupling is the size of eQVzz/h, for the isotope's tabulated quadrupole moment Q (Stone, IAEA, INDC(NDS)-0833, 2021). A site's number counts its element's sites in the structure's order.", "Spin–orbit coupling is left out, which can move the gradients at and beside Pa. In our tests it moved some heavy elements' by next to nothing, and Bi's in Bi₂Se₃ by over half.", "The gradients are those of the magnetic state, whose order, uneven filling of the orbitals or slight distortion can give a site a gradient or an asymmetry that the structure's symmetry forbids. Where it makes a site's atoms differ, the largest is given. An NQR line leaves out the hyperfine field of that order, which would split it.", "The remaining notes are on the crystal's structure and ground state.", "Few compounds of Pa have been made, so a missing competing phase is likelier than usual.", "Without a U, the gap in r²SCAN+rVV10 of a compound with moments on an open d shell can be several times too narrow.", "With spin–orbit coupling a gap in r²SCAN+rVV10 is usually too narrow, so it needn't be nearer the real one than the gap without.", "r²SCAN+rVV10 can choose the wrong magnetic order, or give one to a crystal that really has none."], "caution": "Some of these results are doubtful; see the notes after them.", "structure": {"cell": {"a": 6.72, "b": 6.801, "c": 9.361, "beta": 110.34}, "sites": [["Rb", "2e", 0.261, 0.25, 0.4503], ["Mn", "2e", 0.7255, 0.25, 0.8296], ["Pa", "2e", 0.269, 0.25, 0.9458], ["Se", "2e", 0.937, 0.25, 0.6664], ["Se", "2e", 0.9709, 0.25, 0.0902], ["Se", "4f", 0.4647, 0.515, 0.8]], "relaxed_in": "r²SCAN+rVV10", "starting_structure": "a calculated one from the Alexandria database"}, "values": {"sites": {"Rb": {"Vzz_1e21_V_per_m2": -2.74, "asymmetry": 0.55, "isotope": "87Rb", "quadrupole_coupling_size_MHz": 8.86, "highest_NQR_line_MHz": 4.65}, "Mn": {"Vzz_1e21_V_per_m2": -2.93, "asymmetry": 0.6, "Vzz_axis": "at 30° to its shortest bond (to Se)", "isotope": "55Mn", "quadrupole_coupling_size_MHz": 23.4, "highest_NQR_line_MHz": 6.61}, "Pa": {"Vzz_1e21_V_per_m2": null}, "Se1": {"Vzz_1e21_V_per_m2": 4.0, "asymmetry": 0.22}, "Se2": {"Vzz_1e21_V_per_m2": -6.54, "asymmetry": 0.91}, "Se3": {"Vzz_1e21_V_per_m2": 4.12, "asymmetry": 0.78}}}, "ground_state": {"method": "r²SCAN+rVV10", "program": "dft", "energy_above_hull_meV_per_atom": 64, "magnetic_order": "antiferromagnetic"}, "notes_on_the_results": {"notes": ["In 10²¹ V/m², Vzz comes out as +41.4 (asymmetry 0.79) at Pa. That isn't given as a value, since the f shell may be partly filled, and this calculation can't be relied on for which of its orbitals are filled.", "By Löwdin's projections, Mn's d orbitals hold 5.42 electrons, and dxy + dx²−y² − (dxz + dyz)/2 − dz² is −0.03, with z along the axis of Vzz. These counts move charge from anions to cations, so they compare only between sites with like neighbours, and to about 0.03 electron. A positive imbalance makes Vzz more positive, but uneven p orbitals, which aren't counted, often outweigh it.", "Where the asymmetry is near 1, Vzz's sign and axis say little."]}, "run_times": {"this_property": ["r²SCAN+rVV10 single point with electric field gradients (14 atoms, 96 k-points, spin-polarised): 2.5 min on 16 vCPUs (Intel Xeon).", "r²SCAN+rVV10 single point (14 atoms, 96 k-points, spin-polarised): 2.4 min on 16 vCPUs (Intel Xeon).", "Together these used 79 vCPU-minutes."]}}